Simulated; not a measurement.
{"formula": "Ag2MnInS4", "space_group": "I-4", "property": "lattice thermal conductivity", "of": {"temperature_K": 300}, "method": {"name": "the phonons' Boltzmann equation with three-phonon, four-phonon and isotope scattering but none by electrons or spins, and wave-like tunnelling between branches, on forces from r²SCAN", "program": "The DFT code, phono3py 4.13 and FourPhonon 1.3, with our own scripts for the force constants", "known_error": "In our test on six metals, against the lattice's part in published calculations that have the electrons' scattering, three came within 15% and three were about 2 to 4 times too high, and four carbides and nitrides that we checked for their high values were 4 to 9 times too high."}, "notes": ["The crystal is taken as perfectly ordered, and any mixing of its elements on one kind of site, as in a solid solution, would usually lower the conductivity, and greatly if their masses differ widely.", "The conductivity is a mean over directions, for the perfect lattice as it is at 0 K, whether or not that survives to this temperature.", "The force constants were fitted to the forces in 178 randomly displaced supercells, without the long-range forces of Born charges, which need a gap.", "The forces are those of the ferromagnetic state that was calculated, at 0 K. Heat that the spins carry is left out, and so is their scattering of phonons. That scattering would lower the lattice's part, above all where the spins are disordered.", "In r²SCAN the crystal has no gap, or one of under 0.1 eV. Heat that electrons carry, which is most of a good metal's, is left out, and so is their scattering of phonons. In our test, InAs, InSb and black phosphorus, whose calculated gaps are under 0.1 eV, came within 13% of their measured conductivities. Cu, TiC and θ-TaN came within 15% of the lattice's part in published calculations that have that scattering, but W was 4 times as high. Al was about 2 to 3.5 times as high as published even without it. TiN, HfN, TaC and NbC, which were checked for their high values, were 4 to 9 times as high as published lattice parts.", "The strongest bonds set the cubic forces' share, which says little of a loosely held atom.", "The carriers' medians are weighted by the heat that each mode carries, and that of the free path needn't be the product of the other two. These medians follow whichever modes still carry the heat, so more scattering can raise them.", "Branches are counted from the lowest at each wavevector.", "The phonons' mesh has 1,210 wavevectors, and a listed mode's share of the heat is that of all its equivalent wavevectors together. The modes nearest Γ also stand for the longer waves that the mesh misses, so their shares, and those of the lowest frequencies, depend on the mesh. The four-phonon rates are sampled at random, so the lifetime and share of a mode that is scattered mostly that way can be far off.", "Tunnelling between branches is in the conductivity, and is left out of the shares of the heat and of the medians.", "An element's sites are numbered in the order in which the structure lists them.", "The heat capacity and the diffusivity too are the vibrations' alone.", "The supercells' electrons are smeared by 0.2 eV, which weakens any anomaly that comes from the Fermi surface.", "Wavevectors q are in the reciprocal axes of the conventional cell.", "The remaining notes are on the crystal's structure and ground state.", "Without a U, r²SCAN can turn an insulating sulfide or selenide with moments into a metal, as r²SCAN did GaV₄S₈ in our tests, though most such metals had no gap in HSE06 either.", "r²SCAN can give a metal moments that are too large, or that the real one lacks, and can choose the wrong order."], "caution": "Some of these results are doubtful; see the notes after them.", "values": {"conductivity_W_per_m_K": 1.7, "conductivity_by_axis_W_per_m_K": {"a": 1.7, "b": 1.7, "c": 1.7}, "isotopically_pure_conductivity_W_per_m_K": 1.7, "conductivity_in_100_nm_grains_W_per_m_K": 1.1, "frequency_below_which_heat_is_carried_in_100_nm_grains_cm-1": {"50%": 30, "90%": 75}, "percent_of_heat_by_the_lowest_three_branches_in_100_nm_grains": 75, "lattice_thermal_diffusivity_mm2_per_s": 1.0, "isochoric_heat_capacity_MJ_per_m3_K": 1.67, "heat_carriers": {"median_free_path_nm": 60, "median_speed_km_per_s": 1.7, "median_lifetime_ps": 28, "percent_of_heat_capacity_that_carries_half_the_heat": 0.5}, "frequency_below_which_heat_is_carried_cm-1": {"50%": 24, "90%": 55}, "percent_of_heat_by_frequency_cm-1": {"0 to 10": 3, "10 to 20": 28, "20 to 30": 34, "30 to 40": 17, "40 to 50": 6, "50 to 60": 4, "60 to 70": 1, "70 to 80": 1, "80 to 90": 1, "over 90": 5}, "percent_of_heat_by_branch": {"1": 32, "2": 34, "3": 18, "4": 1, "5": 6, "6": 2, "7 to 24": 8}, "modes_that_carry_the_most_heat": [{"branch": 2, "at": "q = (1/11, 0, 0)", "equivalent_wavevectors": 4, "frequency_cm-1": 11, "speed_km_per_s": 2.0, "lifetime_ps": 200, "percent_of_heat": 6.4}, {"branch": 3, "at": "q = (1/11, 0, 0)", "equivalent_wavevectors": 4, "frequency_cm-1": 21, "speed_km_per_s": 3.9, "lifetime_ps": 43, "percent_of_heat": 5.1}, {"branch": 3, "at": "q = (0, 0, 1/5)", "equivalent_wavevectors": 2, "frequency_cm-1": 23, "speed_km_per_s": 3.6, "lifetime_ps": 62, "percent_of_heat": 3.9}, {"branch": 2, "at": "q = (1/11, 0, 1/5)", "equivalent_wavevectors": 8, "frequency_cm-1": 16, "speed_km_per_s": 1.9, "lifetime_ps": 62, "percent_of_heat": 3.4}, {"branch": 3, "at": "q = (1/11, 0, 1/5)", "equivalent_wavevectors": 8, "frequency_cm-1": 32, "speed_km_per_s": 3.6, "lifetime_ps": 17, "percent_of_heat": 3.4}, {"branch": 1, "at": "q = (1/11, 0, 0)", "equivalent_wavevectors": 4, "frequency_cm-1": 10, "speed_km_per_s": 1.9, "lifetime_ps": 98, "percent_of_heat": 2.8}, {"branch": 1, "at": "q = (1/11, 0, 1/5)", "equivalent_wavevectors": 8, "frequency_cm-1": 9, "speed_km_per_s": 1.2, "lifetime_ps": 110, "percent_of_heat": 2.5}, {"branch": 3, "at": "q = (1/11, 1/11, 0)", "equivalent_wavevectors": 4, "frequency_cm-1": 31, "speed_km_per_s": 3.9, "lifetime_ps": 19, "percent_of_heat": 2.0}], "heat_capacity_weighted_anharmonic_linewidth_percent_of_frequency": 2.9, "cubic_forces_at_classical_thermal_displacements_percent_of_harmonic": 26, "four_phonon_percent_of_heat_carrying_phonons_scattering": 34, "tunnelling_percent_of_conductivity": 5}, "structure": {"cell": {"a": 5.762, "c": 11.118}, "sites": [["Ag", "2a", 0, 0, 0], ["Ag", "2c", 0, 0.5, 0.25], ["Mn", "2b", 0, 0, 0.5], ["In", "2d", 0, 0.5, 0.75], ["S", "8g", 0.2327, 0.2394, 0.6201]], "relaxed_in": "r²SCAN", "starting_structure": "a calculated one from the Alexandria database"}, "ground_state": {"method": "r²SCAN", "program": "dft", "energy_above_hull_meV_per_atom": 45, "magnetic_order": "ferromagnetic"}, "notes_on_the_results": {"notes": ["Its phonons live so long that scattering by electrons, which is left out, may well dominate. So the conductivity may be several times too high, and fall too fast with temperature.", "The conductivity would be 62% higher without four-phonon scattering, and 1% lower in the relaxation-time approximation.", "Our own correction for the longest sound waves, which phono3py's mesh samples poorly, gives 15% of the conductivity.", "The grains' walls are taken to scatter every phonon. The conductivity in grains includes 0.09 W/(m K) of tunnelling, which was calculated again with the walls' scattering added to the modes' widths.", "Tunnelling isn't calculated again for the mean values without four-phonon scattering and with one isotope of each element, but is held at 0.09 W/(m K).", "By the fitted force constants, the lowest optical mode at Γ is 43 cm⁻¹, moving the atoms mostly perpendicular to c, with 80% of its kinetic energy on Ag (41% on Ag1 and 38% on Ag2) and 13% on S; and the lowest mode of the waves that double the cell, at q = (1/2, 0, 1/2), is 33 cm⁻¹, with 53% of its kinetic energy on Ag (45% on Ag1), 23% on In and 18% on S. Under 40 cm⁻¹ the fit can be off by tens of cm⁻¹, and can hide a weak instability. A mode can be low because its atoms are heavy, so these shares needn't show which atom is held most loosely.", "A separate calculation of its harmonic spectrum, by frozen waves, found no imaginary mode at its own wavevectors.", "The remaining notes are on the crystal's structure and ground state.", "The Mn ions lie on a symmetry axis and, by a rough count from the net moment, may have their d level partly filled. Uniform strains that split it led to no clearly lower state, but no run started from a Jahn–Teller distortion that alternates from ion to ion. So r²SCAN could have missed a gap that needs such a distortion, or an order of the orbitals or charges."]}, "run_times": {"this_property": ["Drawing of randomly displaced supercells: 1 s on 4 vCPUs (AMD EPYC).", "r²SCAN single point, 182 runs (spin-polarised): from 24 s (24 atoms, 32 k-points) to 2.4 min (40 atoms, 60 k-points) on 16 vCPUs (Intel Xeon), summing to 2.6 h.", "phono3py and FourPhonon, phonon Boltzmann transport with three-phonon scattering and randomly sampled four-phonon processes, after a fit of force constants to given forces (8 atoms, 1,210 three-phonon q-points): 2.3 min on 16 vCPUs (AMD EPYC).", "Together these used 42 vCPU-hours."]}}